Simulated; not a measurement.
{"formula": "BaMg2PdZn", "space_group": "P4/mmm", "property": "electric field gradients and quadrupole couplings", "method": {"name": "r²SCAN", "program": "our DFT code", "known_error": "In our tests on 74 crystals, none a known magnet or with a U, 83 quadrupole couplings lay typically 10% from the measured ones, but small ones can be far off, and in four salts with nearly degenerate d orbitals Fe's Mössbauer splittings were mostly 1.6 to 3 times too large."}, "notes": ["The gradients are for atoms at rest. Vzz is the tensor's principal value of largest size. A coupling is the size of eQVzz/h, for the isotope's tabulated quadrupole moment Q (Stone, IAEA, INDC(NDS)-0833, 2021).", "The gradient at Pd is what is left of large parts that cancel. In our repeats of gradients over 0.3 × 10²¹ V/m² that passed our other checks, our DFT code's and VASP's sizes differed by over a quarter at 3 of 36 sites of Pd and 12 of 55 of Pt.", "The gradients are those of the magnetic state, whose order, uneven filling of the orbitals or slight distortion can give a site a gradient or an asymmetry that the structure's symmetry forbids. Where it makes a site's atoms differ, the largest is given. An NQR line leaves out the hyperfine field of that order, which would split it."], "caution": "Some of these results are doubtful; see the notes after them.", "values": {"sites": {"Ba": {"Vzz_1e21_V_per_m2": -0.38, "asymmetry": 0.0, "isotope": "137Ba", "quadrupole_coupling_size_MHz": 2.17, "highest_NQR_line_MHz": 1.08}, "Mg": {"Vzz_1e21_V_per_m2": -3.47, "asymmetry": 0.23, "isotope": "25Mg", "quadrupole_coupling_size_MHz": 16.7, "highest_NQR_line_MHz": 4.95}, "Pd": {"Vzz_1e21_V_per_m2": -4.77, "asymmetry": 0.0, "isotope": "105Pd", "quadrupole_coupling_size_MHz": 76.1, "highest_NQR_line_MHz": 22.8}, "Zn": {"Vzz_1e21_V_per_m2": -10.8, "asymmetry": 0.0, "Vzz_axis": "along c (towards a neighbouring Pd)", "isotope": "67Zn", "quadrupole_coupling_size_MHz": 31.8, "highest_NQR_line_MHz": 9.54}}}, "structure": {"cell": {"a": 5.078, "c": 5.028}, "sites": [["Ba", "1a", 0, 0, 0], ["Mg", "2e", 0, 0.5, 0.5], ["Pd", "1d", 0.5, 0.5, 0.5], ["Zn", "1c", 0.5, 0.5, 0]], "relaxed_in": "r²SCAN", "starting_structure": "a calculated one from the Alexandria database"}, "ground_state": {"method": "r²SCAN", "program": "our DFT code", "energy_above_hull_meV_per_atom": 85, "magnetic_order": "ferromagnetic"}, "notes_on_the_results": {"notes": ["At Ba, Mg and Pd, a coarser mesh of k-points may change the gradient by up to a quarter, or by 0.04 × 10²¹ V/m² where it is small.", "The remaining notes are on the crystal's structure and ground state.", "DFT often gives a metal weak moments that the real one lacks, so this one's may not be real."]}, "run_times": {"this_property": ["Our DFT code, r²SCAN single point with electric field gradients (5 atoms, 3,042 k-points, spin-polarised): 76 s on 16 vCPUs (Intel Xeon).", "Our DFT code, r²SCAN single point with electric field gradients (5 atoms, 1,458 k-points, spin-polarised): 2.3 min on 4 vCPUs (Intel Xeon).", "Together these used 29 vCPU-minutes."]}}